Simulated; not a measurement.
{"material": "Sb(0001) on PbO(001) (litharge structure)", "family": "metal films on oxides and halides", "design": {"metal": "Sb(0001)", "substrate": "PbO(001)"}, "interface": "Sb(0001) on PbO(001) (litharge structure)", "metal_structure": "α-arsenic", "model": "A clean film on a clean face, at 0 K. It is strained to a common cell with at least six of its atoms to a layer, and never to a smaller one or a multiple of that, even where the two lattices match, so it usually meets the face at many different sites. The work of adhesion is the work to part them, or twice the metal's surface energy if that is less. The contact angle follows from it by the Young–Dupré equation.", "method": "r²SCAN+rVV10 with PAW, in the DFT code. The learned potential PET-MAD searched for the face's reconstruction and the film's placing, and DFT relaxed the lowest that it found, with the ceramic's lower half held and the film's outer layers rigid. There is no dipole correction. Each material's crystal, the ceramic's surface energy and the metal's were calculated once beforehand, and aren't among this design's timed runs. The crystals are from the DFT code, and a surface energy whose method isn't given above is from the DFT code.", "check_against_measurements": {"summary": "The work of adhesion was compared with published wetting, mostly read at second hand (Harding 1970, Ogino 1973, Li 1992, Gladkikh 2015, and others). Nearly all is of liquid drops, whose works were divided by 0.78, the median ratio of the liquids' measured tensions to the calculated surface energies. On 46 pairs, changes were 0.73 J/m² off, against 0.84 for predicting none, but changes of substrate alone were no better than predicting none, and Fe, Co and Ni on silica came out about 1 J/m² too low. So the least change is supported only for a change of metal. A single contact angle, fitted to all pairs, does better, at 0.60. Pairs that reacted in the laboratory were left out, though some are allowed here, such as Ti on MgO. The angle was not scored, and the height and the barrier are unchecked. Three pairs that were found later, on Y₂O₃ and BaTiO₃, were missed by 0.4 to 0.6 J/m², and leave those figures nearly as they are. Only 16 of the listed crystals were compared, so the rest are unchecked, as are films of Sb, Bi and compounds.", "properties": {"work of adhesion": {"bar": "missed, with an error in a change of 0.73 J/m² where at most 0.45 was allowed, and 73% of signs right where 80% were needed", "least_change_taken_as_resolved": "0.8 J/m²"}}, "failed": {"a work of adhesion's change between two substrates": "an error in a change of 0.68 J/m², against a bar of 0.45 and 0.60 for predicting no change"}}, "known_limit": "The work to part is the strained film's, while the metal's surface energy is the unstrained one. The contact angle, the cap on the work of adhesion and any interface energy therefore mix the two, and may be biased where the strain changes the film's area by over 5%, as it does in this cell. The size of that bias wasn't calculated.", "warnings": ["To fit the cell, the film is strained by over 7% in one direction, far more than a thick film would hold. The work to part is that strained film's, while the metal's surface energy, which sets the contact angle and caps the work of adhesion, is the unstrained one.", "There is no spin–orbit coupling, which weakens the bonds of metallic bismuth, and lowers the conduction edge of a compound of lead or bismuth."], "work_of_adhesion_J_per_m2": 0.34, "work_to_part_J_per_m2": 0.34, "work_to_part_before_sides_relax_J_per_m2": 0.35, "work_to_part_by_PET_MAD_J_per_m2": 0.11, "given_back_as_sides_relax_J_per_m2": {"film": 0.0, "ceramic": 0.0}, "contact_angle_degrees": null, "metal_surface_energy_J_per_m2": 0.3, "ceramic_surface_energy_mean_of_both_faces_J_per_m2": 0.19, "first_layer_above_highest_ceramic_atom_angstrom": 2.95, "first_layer_to_nearest_ceramic_atom": {"Sb–Pb": {"least_angstrom": 3.62, "mean_angstrom": 3.75, "film_atoms": 8, "film_atoms_near_the_least": 8, "near_means_within_angstrom": 0.35}, "Sb–O": {"least_angstrom": 4.16, "mean_angstrom": 4.32, "film_atoms": 8, "film_atoms_near_the_least": 7, "near_means_within_angstrom": 0.35}}, "in_the_top_angstrom_of_a_cell_of_the_bare_face": "1 Pb", "area_angstrom2": 142.5, "film_principal_strains": [0.0844, 0.0126], "angle_as_laid_between_film_shortest_in_plane_bond_and_face_shortest_repeat_degrees": 0.0, "k_mesh": [3, 2, 1], "electron_barrier_with_HSE06_edges_eV": 1.35, "ceramic_HSE06_gap_on_its_mesh_eV": 1.89, "barrier_range_over_the_middle_atoms_eV": 0.03, "barrier_definition": "The bulk's HSE06 conduction edge, lined up on the electrostatic potential at the slab's middle atoms, less the slab's r²SCAN+rVV10 Fermi level. The range is the span of those atoms' line-ups. That span is between single sites of a thin, relaxed slab, and isn't the mean's error. In 173 test designs the innermost atoms alone moved the mean by at most about 0.25 eV.", "crystals": ["PbO is indexed in P4/nmm, with a = 3.979 Å, c = 5.008 Å, as DFT relaxed it. It started from the Crystallography Open Database's entry 9012701, which PET-MAD relaxed first.", "Sb is indexed in R-3m, with a = 4.328 Å, c = 11.344 Å, as DFT relaxed it. It started from the Crystallography Open Database's entry 9009655, which PET-MAD relaxed first."], "structure_relaxed_by_PET_MAD": {"cell_angstrom": [[3.979, 7.958, 0.0], [-15.916, 3.979, 0.0], [0.0, 0.0, 31.311]], "elements": ["Pb", "Pb", "Pb", "Pb", "Pb", "Pb", "Pb", "Pb", "Pb", "O", "O", "O", "O", "O", "O", "O", "O", "O", "O", "O", "O", "O", "O", "O", "O", "O", "O", "Pb", "Pb", "Pb", "Pb", "Pb", "Pb", "Pb", "Pb", "Pb", "Pb", "Pb", "Pb", "Pb", "Pb", "Pb", "Pb", "Pb", "Pb", "O", "O", "O", "O", "O", "O", "O", "O", "O", "O", "O", "O", "O", "O", "O", "O", "O", "O", "Pb", "Pb", "Pb", "Pb", "Pb", "Pb", "Pb", "Pb", "Pb", "Sb", "Sb", "Sb", "Sb", "Sb", "Sb", "Sb", "Sb", "Sb", "Sb", "Sb", "Sb", "Sb", "Sb", "Sb", "Sb", "Sb", "Sb", "Sb", "Sb", "Sb", "Sb", "Sb", "Sb", "Sb", "Sb", "Sb", "Sb", "Sb", "Sb", "Sb", "Sb", "Sb", "Sb", "Sb", "Sb", "Sb", "Sb", "Sb", "Sb", "Sb", "Sb", "Sb", "Sb", "Sb", "Sb", "Sb", "Sb"], "positions_angstrom": [[-11.938, 5.969, 5.5], [-11.938, 9.948, 5.5], [-7.959, 5.969, 5.5], [-7.959, 9.948, 5.5], [-3.98, 5.969, 5.5], [-7.959, 1.99, 5.5], [-0.001, 1.99, 5.5], [-0.001, 5.969, 5.5], [-3.98, 1.99, 5.5], [-11.938, 3.981, 6.695], [-11.938, 7.96, 6.695], [-7.96, 3.981, 6.695], [-7.96, 7.96, 6.695], [-3.981, 3.981, 6.695], [-3.981, 7.96, 6.695], [-0.002, 0.002, 6.695], [-0.002, 3.981, 6.695], [-0.002, 7.96, 6.695], [-9.949, 5.97, 6.697], [-9.949, 9.948, 6.697], [-5.97, 5.97, 6.697], [-5.97, 9.948, 6.697], [-1.992, 5.97, 6.697], [-5.97, 1.991, 6.697], [-13.928, 5.97, 6.697], [1.987, 5.97, 6.697], [-1.992, 1.991, 6.697], [-9.947, 3.979, 7.889], [-9.947, 7.958, 7.889], [-5.968, 3.979, 7.889], [-5.968, 7.958, 7.889], [-1.99, 3.979, 7.889], [-1.99, 7.958, 7.889], [-13.926, 3.979, 7.889], [1.989, 3.979, 7.889], [1.989, 7.958, 7.889], [-11.911, 5.959, 10.985], [-11.926, 9.94, 11.005], [-7.931, 5.965, 10.984], [-7.955, 9.957, 11.0], [-3.955, 5.963, 11.008], [-7.952, 1.984, 10.983], [0.016, 1.992, 10.97], [0.009, 5.958, 11.016], [-3.974, 1.985, 10.973], [-11.926, 3.985, 12.191], [-11.914, 7.946, 12.172], [-7.939, 3.972, 12.16], [-7.943, 7.961, 12.16], [-3.969, 3.969, 12.169], [-3.97, 7.961, 12.176], [0.008, 0.009, 12.159], [0.013, 3.966, 12.181], [0.009, 7.959, 12.171], [-9.921, 5.958, 12.162], [-9.942, 9.953, 12.197], [-5.955, 5.964, 12.183], [-5.961, 9.954, 12.169], [-1.979, 5.961, 12.214], [-5.96, 1.983, 12.153], [-13.912, 5.964, 12.141], [2.003, 5.962, 12.202], [-1.983, 1.987, 12.132], [-9.923, 3.98, 13.382], [-9.923, 7.94, 13.381], [-5.956, 3.96, 13.377], [-5.958, 7.962, 13.382], [-1.98, 3.942, 13.386], [-1.976, 7.971, 13.388], [-13.924, 3.996, 13.383], [-13.907, 7.928, 13.384], [2.003, 7.976, 13.372], [-4.323, 2.024, 16.851], [-2.349, 5.986, 16.875], [-6.835, 5.992, 16.861], [-11.297, 5.996, 16.861], [-15.768, 6.004, 16.841], [-4.815, 9.974, 16.859], [-9.293, 9.971, 16.864], [-13.785, 9.968, 16.876], [-6.605, 3.36, 18.269], [-4.642, 7.344, 18.27], [-9.116, 7.337, 18.278], [-13.585, 7.329, 18.272], [-2.135, 3.348, 18.269], [-11.083, 3.365, 18.269], [-11.586, 11.332, 18.262], [-0.161, 7.355, 18.268], [-1.888, 0.742, 20.52], [0.102, 4.721, 20.52], [-4.374, 4.721, 20.52], [-8.851, 4.721, 20.52], [-13.327, 4.721, 20.52], [-2.385, 8.7, 20.52], [-6.861, 8.7, 20.52], [-11.338, 8.7, 20.52], [-4.209, 2.069, 22.03], [-2.219, 6.048, 22.03], [-6.696, 6.048, 22.03], [-11.172, 6.048, 22.03], [-15.648, 6.048, 22.03], [-4.706, 10.027, 22.03], [-9.182, 10.027, 22.03], [-13.658, 10.027, 22.03], [-6.53, 3.395, 24.301], [-4.54, 7.374, 24.301], [-9.016, 7.374, 24.301], [-13.493, 7.374, 24.301], [-2.053, 3.395, 24.301], [-11.006, 3.395, 24.301], [-11.503, 11.353, 24.301], [-0.064, 7.374, 24.301], [-1.888, 0.742, 25.811], [0.102, 4.721, 25.811], [-4.374, 4.721, 25.811], [-8.851, 4.721, 25.811], [-13.327, 4.721, 25.811], [-2.385, 8.7, 25.811], [-6.861, 8.7, 25.811], [-11.338, 8.7, 25.811]]}, "structure_relaxed_by_DFT": {"cell_angstrom": [[3.979, 7.958, 0.0], [-15.916, 3.979, 0.0], [0.0, 0.0, 31.311]], "elements": ["Pb", "Pb", "Pb", "Pb", "Pb", "Pb", "Pb", "Pb", "Pb", "O", "O", "O", "O", "O", "O", "O", "O", "O", "O", "O", "O", "O", "O", "O", "O", "O", "O", "Pb", "Pb", "Pb", "Pb", "Pb", "Pb", "Pb", "Pb", "Pb", "Pb", "Pb", "Pb", "Pb", "Pb", "Pb", "Pb", "Pb", "Pb", "O", "O", "O", "O", "O", "O", "O", "O", "O", "O", "O", "O", "O", "O", "O", "O", "O", "O", "Pb", "Pb", "Pb", "Pb", "Pb", "Pb", "Pb", "Pb", "Pb", "Sb", "Sb", "Sb", "Sb", "Sb", "Sb", "Sb", "Sb", "Sb", "Sb", "Sb", "Sb", "Sb", "Sb", "Sb", "Sb", "Sb", "Sb", "Sb", "Sb", "Sb", "Sb", "Sb", "Sb", "Sb", "Sb", "Sb", "Sb", "Sb", "Sb", "Sb", "Sb", "Sb", "Sb", "Sb", "Sb", "Sb", "Sb", "Sb", "Sb", "Sb", "Sb", "Sb", "Sb", "Sb", "Sb", "Sb", "Sb"], "positions_angstrom": [[-11.938, 5.969, 5.5], [-11.938, 9.948, 5.5], [-7.959, 5.969, 5.5], [-7.959, 9.948, 5.5], [-3.98, 5.969, 5.5], [-7.959, 1.99, 5.5], [-0.001, 1.99, 5.5], [-0.001, 5.969, 5.5], [-3.98, 1.99, 5.5], [-11.938, 3.981, 6.695], [-11.938, 7.96, 6.695], [-7.96, 3.981, 6.695], [-7.96, 7.96, 6.695], [-3.981, 3.981, 6.695], [-3.981, 7.96, 6.695], [-0.002, 0.002, 6.695], [-0.002, 3.981, 6.695], [-0.002, 7.96, 6.695], [-9.949, 5.97, 6.697], [-9.949, 9.948, 6.697], [-5.97, 5.97, 6.697], [-5.97, 9.948, 6.697], [-1.992, 5.97, 6.697], [-5.97, 1.991, 6.697], [-13.928, 5.97, 6.697], [1.987, 5.97, 6.697], [-1.992, 1.991, 6.697], [-9.947, 3.979, 7.889], [-9.947, 7.958, 7.889], [-5.968, 3.979, 7.889], [-5.968, 7.958, 7.889], [-1.99, 3.979, 7.889], [-1.99, 7.958, 7.889], [-13.926, 3.979, 7.889], [1.989, 3.979, 7.889], [1.989, 7.958, 7.889], [-11.927, 5.953, 10.539], [-11.948, 9.97, 10.588], [-7.94, 5.963, 10.563], [-7.972, 9.965, 10.582], [-3.964, 5.979, 10.588], [-7.969, 1.998, 10.574], [-0.002, 1.978, 10.538], [0.002, 5.989, 10.595], [-3.987, 1.989, 10.556], [-11.937, 3.99, 11.772], [-11.939, 7.95, 11.715], [-7.947, 3.983, 11.762], [-7.966, 7.96, 11.741], [-3.964, 3.976, 11.744], [-3.987, 7.971, 11.773], [-0.009, 0.018, 11.779], [0.009, 3.969, 11.72], [-0.009, 7.978, 11.784], [-9.938, 5.957, 11.717], [-9.962, 9.968, 11.78], [-5.956, 5.97, 11.762], [-5.981, 9.964, 11.758], [-1.981, 5.98, 11.794], [-5.974, 1.997, 11.734], [-13.922, 5.953, 11.693], [1.985, 5.986, 11.796], [-1.99, 1.984, 11.705], [-9.939, 3.997, 12.949], [-9.961, 7.941, 12.924], [-5.951, 3.973, 12.945], [-5.986, 7.969, 12.946], [-1.972, 3.95, 12.932], [-2.001, 7.991, 12.963], [-13.927, 4.014, 12.953], [-13.922, 7.922, 12.919], [1.984, 7.999, 12.962], [-4.305, 1.983, 15.882], [-2.371, 5.928, 15.951], [-6.856, 5.937, 15.931], [-11.32, 5.95, 15.901], [-15.771, 5.961, 15.881], [-4.789, 9.93, 15.902], [-9.275, 9.915, 15.93], [-13.782, 9.906, 15.95], [-6.593, 3.298, 17.342], [-4.666, 7.309, 17.336], [-9.139, 7.288, 17.348], [-13.596, 7.269, 17.354], [-2.132, 3.287, 17.351], [-11.073, 3.317, 17.329], [-11.591, 11.291, 17.319], [-0.176, 7.319, 17.322], [-1.882, 0.684, 19.522], [0.108, 4.663, 19.522], [-4.369, 4.663, 19.522], [-8.845, 4.663, 19.522], [-13.321, 4.663, 19.522], [-2.379, 8.642, 19.522], [-6.856, 8.642, 19.522], [-11.332, 8.642, 19.522], [-4.203, 2.01, 21.033], [-2.213, 5.989, 21.033], [-6.69, 5.989, 21.033], [-11.166, 5.989, 21.033], [-15.642, 5.989, 21.033], [-4.7, 9.968, 21.033], [-9.176, 9.968, 21.033], [-13.653, 9.968, 21.033], [-6.524, 3.337, 23.304], [-4.534, 7.316, 23.304], [-9.011, 7.316, 23.304], [-13.487, 7.316, 23.304], [-2.048, 3.337, 23.304], [-11.0, 3.337, 23.304], [-11.498, 11.294, 23.304], [-0.058, 7.316, 23.304], [-1.882, 0.684, 24.814], [0.108, 4.663, 24.814], [-4.369, 4.663, 24.814], [-8.845, 4.663, 24.814], [-13.321, 4.663, 24.814], [-2.379, 8.642, 24.814], [-6.856, 8.642, 24.814], [-11.332, 8.642, 24.814]]}, "notes_on_the_results": {"why_null": "Values of contact_angle_degrees that aren't known to be sound are left out."}, "run_times": ["search of a film's placings with PET-MAD (120 atoms): 70 s on 16 vCPUs (Intel Xeon).", "r²SCAN+rVV10 relaxation of a slab, 5 runs (48 to 120 atoms): 60 to 1,501 s each on 16 vCPUs (AMD EPYC, Intel Xeon).", "r²SCAN+rVV10 relaxation of a joined cell (120 atoms): 455 s on 16 vCPUs (AMD EPYC).", "r²SCAN+rVV10 relaxation of a bare slab, 2 runs (72 atoms): 71 to 121 s each on 16 vCPUs (AMD EPYC).", "r²SCAN+rVV10 relaxation of a bare film in the DFT code, 2 runs (48 atoms): 53 to 94 s each on 16 vCPUs (AMD EPYC).", "r²SCAN+rVV10 single point of a crystal (4 atoms): 4 s on 16 vCPUs (AMD EPYC).", "HSE06 single point of a crystal (4 atoms): 8 s on 16 vCPUs (AMD EPYC).", "r²SCAN+rVV10 single point of a joined cell (120 atoms): 188 s on 16 vCPUs (Intel Xeon)."]}